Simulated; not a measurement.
{"material": "amorphous SiO₂/largely crystalline HfO₂ with an oxide layer of 75% W and 25% Lu", "family": "dipole layers between amorphous silica and largely crystalline hafnia", "design": {"dopant": "Lu", "codopant": "W", "share": 75}, "added_cations_1e14_per_cm2": {"Lu": 1.81, "W": 5.44}, "method": "Learned potentials made this structure. NEP89 quenched the two films, and PET-MAD relaxed them, and then, with every mass set to 25 u, melted the middle of the stack at 5000 K, held it at 3200 K for 4.5 ps, cooled it to 1400 K in 9 ps and then to 100 K, and relaxed it. r²SCAN at 500 eV (PAW, Γ point, dipole correction) then relaxed it for up to 12 steps, towards 0.12 eV/Å. Atoms tagged 0 stayed where the potentials put them, and those tagged 2 moved as one body. The undoped stacks' and crystalline oxides' values were calculated beforehand in the DFT code, with the same PAW files. A threshold shift is the vacuum step of a blank, which is the same stack with a layer of HfO₂, less this stack's.", "check_against_measurements": "This method missed its check: for six elements, differences between mean shifts were 0.32 V off, where 0.25 was allowed and predicting no change gives 0.44. That supports a large change's direction, and not its size. The other quantities are unchecked. No measured shift was compared for Lu. No measured shift was compared for W.", "limits": "There is no silicon channel, gate metal or fixed charge, and the layer was put at the interface by hand. The potentials have no explicit long-range electrostatics. PET-MAD's energies favour large dipoles more than r²SCAN's do, so it probably exaggerates differences between layers. The slab's free faces can set its gap. The melt's height is fixed by an assumed volume for each oxide, which the added thickness mostly repeats.", "note": "This is one small glass. Its step scatters from glass to glass by 0.6 to 1.2 V, depending on the layer, so only the mean of many is a prediction. A state's shares are as the DFT code divides it among the atoms, and another division would give other shares.", "zero_of_the_shifts": "The blank only adds HfO₂ to HfO₂, which should shift nothing, yet its vacuum step lies 0.26 ± 0.05 V from that of the stack with no layer, for an unknown cause. So the zero of these shifts is unsure by about that much, and those from the blank were mostly more negative than the measured ones. This layer's mean shift is negative from the blank and positive from the stack with no layer, so the calculation doesn't show which way it moves a threshold.", "threshold_shift_of_all_cells_V": {"mean": -0.038, "standard_error": 0.074, "cells": 126, "mean_from_the_stack_with_no_layer": 0.243}, "r2SCAN": {"vacuum_step_hafnia_less_silica_eV": -0.555, "slab_gap_eV": 2.734, "highest_filled_state_shares": {"O": 0.95, "Si": 0.0, "Hf": 0.05, "W": 0.0, "Lu": 0.0}, "lowest_empty_state_shares": {"O": 0.36, "Si": 0.0, "Hf": 0.05, "W": 0.59, "Lu": 0.0}, "threshold_shift_V": -1.09, "largest_force_left_eV_per_angstrom": 0.664, "dopants": {"Lu": {"effective_coordination_number": 5.05, "oxygen_bond_angstrom": 2.218, "share_of_its_oxygens_on_Si": 0.1, "share_of_its_oxygens_on_Hf": 0.2}, "W": {"effective_coordination_number": 4.61, "oxygen_bond_angstrom": 1.844, "share_of_its_oxygens_on_Si": 0.0, "share_of_its_oxygens_on_Hf": 0.59}}, "Si_O_Si_bridges": 48, "oxygens_on_one_Si": 0, "O_O_bonds": 0}, "structure_from_the_learned_potentials": {"cell_angstrom": [10.5, 10.5, 31.0], "elements": "O O O O O O Si Si Si O O O Si O Si Si Si Si O O O O O Si O O O Si O O Si O O O Si O O O Si O O Si O O O O O Si Si O Si O O O O O Si O O Si O Si O Si Si Si O O Si O O O O Hf Hf O Hf Hf O O Hf O O O Hf O O O O O O O Hf O Hf O O O O O Hf Hf O O O Hf Hf Hf O Hf O Hf O O O Hf O Hf O O O O O Hf O O O O O Hf O O Hf O Hf O O O Hf O O Hf Hf O W W O O O O O Lu Lu W O W O O W O O O O O O O W O O O O O O", "tags": "11001100000011010001100001110101101101101100000100001011100001010101011112222112122221212122212121222122211211112112121221211112221211111111221211111111111111111111111111111", "positions_angstrom": [[0.793, 5.334, 12.466], [2.944, 5.509, 10.913], [2.245, 6.961, 6.262], [9.739, 0.756, 5.475], [1.113, 1.126, 11.508], [7.373, 10.167, 10.221], [4.377, 3.445, 7.043], [8.325, 4.834, 6.823], [2.793, 5.748, 7.19], [3.972, 4.904, 6.411], [1.731, 2.239, 9.113], [9.006, 8.667, 5.803], [5.033, 0.17, 12.395], [4.165, 9.352, 13.003], [6.05, 4.673, 9.051], [7.875, 0.275, 11.654], [5.438, 9.182, 6.879], [8.047, 7.608, 6.6], [8.058, 1.578, 7.246], [3.074, 2.832, 11.21], [3.638, 7.946, 10.798], [2.16, 9.079, 8.012], [0.265, 2.458, 7.052], [9.608, 6.411, 8.834], [4.755, 3.789, 8.603], [7.141, 3.929, 9.983], [2.817, 6.971, 13.086], [0.472, 10.149, 11.542], [3.973, 8.956, 6.204], [1.644, 4.66, 15.064], [6.451, 1.424, 7.124], [7.84, 1.897, 11.6], [3.44, 4.328, 13.174], [10.213, 9.863, 7.682], [10.08, 4.777, 11.468], [0.35, 3.502, 10.832], [1.187, 9.284, 5.605], [5.424, 5.964, 9.872], [4.208, 3.085, 12.356], [9.506, 5.06, 7.936], [9.664, 5.936, 10.393], [2.443, 5.482, 12.469], [5.422, 9.258, 8.522], [1.712, 4.614, 7.662], [3.032, 2.526, 6.929], [6.487, 8.022, 6.473], [5.645, 2.652, 6.411], [3.87, 6.501, 10.014], [9.346, 2.083, 6.386], [3.34, 6.514, 8.502], [2.411, 8.58, 6.476], [6.914, 4.845, 7.67], [6.632, 10.375, 12.682], [8.411, 7.38, 8.209], [0.431, 9.511, 10.088], [9.39, 10.247, 12.046], [1.582, 2.447, 10.69], [0.404, 7.352, 8.606], [8.251, 6.157, 5.886], [1.647, 2.975, 7.684], [6.047, 0.08, 6.32], [3.001, 8.376, 12.254], [5.942, 1.275, 8.656], [7.323, 3.43, 11.503], [10.173, 9.781, 6.061], [5.897, 10.424, 9.544], [8.738, 3.546, 5.902], [4.852, 0.145, 10.777], [0.667, 8.96, 8.626], [5.761, 3.549, 12.054], [1.576, 9.186, 12.315], [4.429, 1.569, 12.972], [2.068, 4.182, 21.871], [2.039, 4.423, 23.993], [9.036, 4.417, 23.999], [0.287, 0.282, 23.701], [0.292, 7.006, 25.094], [7.316, 8.051, 21.404], [9.042, 6.868, 21.538], [7.29, 5.532, 23.714], [7.786, 7.895, 18.102], [7.29, 0.283, 23.708], [5.541, 5.863, 25.525], [0.271, 3.003, 23.51], [3.788, 1.754, 25.094], [5.622, 6.845, 21.626], [2.037, 0.614, 25.511], [6.278, 4.747, 14.607], [5.536, 3.051, 25.478], [1.914, 1.512, 21.94], [2.047, 8.306, 25.457], [3.806, 8.256, 23.505], [0.283, 1.755, 25.093], [4.239, 4.068, 19.902], [3.797, 7.008, 25.093], [5.532, 0.855, 18.005], [9.042, 8.304, 25.471], [3.578, 0.842, 19.824], [2.043, 5.867, 25.517], [2.03, 3.053, 25.46], [5.542, 9.668, 23.989], [0.416, 2.751, 21.348], [9.038, 0.608, 25.519], [3.791, 0.283, 23.699], [5.547, 8.305, 25.469], [7.245, 2.822, 21.398], [0.436, 8.023, 18.247], [5.542, 4.418, 24.002], [7.173, 6.72, 19.807], [5.61, 0.229, 19.957], [4.53, 8.784, 19.432], [2.095, 4.986, 19.741], [5.533, 0.608, 25.517], [9.113, 1.681, 21.639], [10.231, 9.106, 19.851], [7.286, 1.754, 25.101], [5.422, 1.686, 21.408], [9.038, 9.668, 23.992], [2.095, 8.947, 21.782], [9.045, 5.861, 25.523], [3.796, 3.004, 23.512], [7.433, 6.206, 16.753], [3.794, 5.53, 23.709], [0.252, 8.061, 21.429], [4.673, 3.032, 16.182], [5.686, 4.288, 21.912], [2.222, 1.781, 17.326], [9.029, 3.052, 25.477], [7.284, 3.001, 23.516], [2.04, 9.672, 23.985], [8.945, 9.454, 21.898], [0.288, 5.529, 23.708], [3.892, 8.122, 21.35], [9.4, 6.635, 18.596], [9.024, 0.248, 20.252], [8.88, 4.172, 21.86], [2.357, 4.897, 17.82], [6.139, 8.504, 17.126], [3.498, 2.536, 21.391], [7.084, 4.281, 19.882], [0.286, 8.254, 23.508], [7.294, 7.008, 25.1], [8.896, 5.385, 20.139], [7.296, 8.253, 23.511], [5.438, 5.45, 20.258], [4.168, 7.914, 17.692], [1.575, 9.878, 18.348], [3.543, 6.28, 20.673], [0.164, 1.297, 19.601], [8.614, 4.298, 12.101], [2.515, 7.475, 18.105], [3.522, 4.798, 16.183], [5.339, 8.807, 15.156], [0.148, 5.294, 15.806], [0.097, 4.332, 19.956], [5.82, 1.675, 16.433], [7.406, 2.319, 16.417], [9.286, 8.899, 17.409], [1.958, 1.063, 18.845], [5.57, 9.43, 21.754], [1.016, 6.834, 20.08], [3.782, 9.279, 16.622], [9.203, 5.506, 14.59], [5.04, 6.208, 18.618], [0.519, 6.92, 16.407], [4.38, 6.805, 16.129], [7.42, 5.962, 15.014], [10.053, 4.245, 17.005], [6.866, 7.489, 14.276], [2.066, 2.844, 19.82], [7.358, 1.351, 19.879], [7.39, 9.309, 19.72], [5.705, 0.384, 15.167]]}, "structure_after_r2SCAN": {"cell_angstrom": [10.5, 10.5, 31.0], "elements": "O O O O O O Si Si Si O O O Si O Si Si Si Si O O O O O Si O O O Si O O Si O O O Si O O O Si O O Si O O O O O Si Si O Si O O O O O Si O O Si O Si O Si Si Si O O Si O O O O Hf Hf O Hf Hf O O Hf O O O Hf O O O O O O O Hf O Hf O O O O O Hf Hf O O O Hf Hf Hf O Hf O Hf O O O Hf O Hf O O O O O Hf O O O O O Hf O O Hf O Hf O O O Hf O O Hf Hf O W W O O O O O Lu Lu W O W O O W O O O O O O O W O O O O O O", "tags": "11001100000011010001100001110101101101101100000100001011100001010101011112222112122221212122212121222122211211112112121221211112221211111111221211111111111111111111111111111", "positions_angstrom": [[0.811, 5.366, 12.479], [2.961, 5.505, 10.919], [2.245, 6.961, 6.262], [9.739, 0.756, 5.475], [1.11, 1.119, 11.488], [7.368, 10.167, 10.231], [4.377, 3.445, 7.043], [8.325, 4.834, 6.823], [2.793, 5.748, 7.19], [3.972, 4.904, 6.411], [1.731, 2.239, 9.113], [9.006, 8.667, 5.803], [5.044, 0.155, 12.451], [4.134, 9.32, 12.943], [6.05, 4.673, 9.051], [7.865, 0.283, 11.668], [5.438, 9.182, 6.879], [8.047, 7.608, 6.6], [8.058, 1.578, 7.246], [3.097, 2.797, 11.209], [3.609, 7.951, 10.741], [2.16, 9.079, 8.012], [0.265, 2.458, 7.052], [9.608, 6.411, 8.834], [4.755, 3.789, 8.603], [7.141, 3.934, 9.982], [2.868, 6.991, 13.069], [0.453, 10.154, 11.533], [3.973, 8.956, 6.204], [1.368, 4.354, 15.346], [6.451, 1.424, 7.124], [7.832, 1.903, 11.584], [3.404, 4.312, 13.172], [10.213, 9.863, 7.682], [10.1, 4.785, 11.49], [0.386, 3.52, 10.849], [1.187, 9.284, 5.605], [5.428, 5.972, 9.858], [4.208, 3.08, 12.378], [9.506, 5.06, 7.936], [9.683, 5.931, 10.388], [2.457, 5.483, 12.479], [5.422, 9.258, 8.522], [1.712, 4.614, 7.662], [3.032, 2.526, 6.929], [6.487, 8.022, 6.473], [5.645, 2.652, 6.411], [3.872, 6.493, 10.009], [9.346, 2.083, 6.386], [3.34, 6.514, 8.502], [2.411, 8.58, 6.476], [6.914, 4.845, 7.67], [6.644, 10.395, 12.714], [8.411, 7.38, 8.209], [0.41, 9.522, 10.074], [9.382, 10.254, 12.038], [1.599, 2.445, 10.698], [0.404, 7.352, 8.606], [8.251, 6.157, 5.886], [1.647, 2.975, 7.684], [6.047, 0.08, 6.32], [2.979, 8.381, 12.189], [5.942, 1.275, 8.656], [7.322, 3.437, 11.51], [10.173, 9.781, 6.061], [5.891, 10.426, 9.563], [8.738, 3.546, 5.902], [4.872, 0.148, 10.814], [0.667, 8.96, 8.626], [5.748, 3.562, 12.032], [1.553, 9.166, 12.275], [4.448, 1.57, 13.006], [1.196, 4.039, 21.894], [1.144, 4.244, 24.025], [8.141, 4.238, 24.031], [-0.608, 0.102, 23.734], [-0.603, 6.827, 25.127], [6.456, 7.862, 21.444], [8.157, 6.689, 21.561], [6.395, 5.353, 23.747], [7.056, 7.68, 18.142], [6.395, 0.104, 23.74], [4.646, 5.683, 25.558], [-0.624, 2.824, 23.543], [2.893, 1.574, 25.126], [4.755, 6.652, 21.685], [1.142, 0.434, 25.544], [6.339, 4.283, 14.67], [4.641, 2.872, 25.511], [1.065, 1.359, 21.963], [1.152, 8.127, 25.49], [2.911, 8.076, 23.538], [-0.612, 1.575, 25.126], [3.3, 3.87, 19.87], [2.902, 6.829, 25.126], [4.716, 0.458, 17.998], [8.148, 8.124, 25.504], [2.738, 0.678, 19.84], [1.148, 5.687, 25.55], [1.136, 2.874, 25.493], [4.647, 9.489, 24.022], [-0.45, 2.544, 21.387], [8.144, 0.429, 25.551], [2.897, 0.104, 23.732], [4.652, 8.125, 25.501], [6.375, 2.59, 21.425], [-0.312, 7.889, 18.301], [4.647, 4.238, 24.034], [6.231, 6.488, 19.833], [4.75, 0.01, 19.991], [3.758, 8.562, 19.457], [1.219, 4.828, 19.881], [4.639, 0.429, 25.549], [8.238, 1.494, 21.652], [9.446, 8.973, 19.92], [6.391, 1.575, 25.133], [4.56, 1.486, 21.447], [8.143, 9.488, 24.024], [1.232, 8.789, 21.826], [8.15, 5.682, 25.555], [2.901, 2.825, 23.545], [6.918, 5.916, 16.882], [2.899, 5.351, 23.742], [-0.619, 7.894, 21.476], [4.188, 2.724, 16.223], [4.697, 4.08, 21.889], [1.468, 1.689, 17.375], [8.135, 2.872, 25.509], [6.389, 2.822, 23.548], [1.145, 9.493, 24.018], [8.055, 9.278, 21.928], [-0.606, 5.35, 23.741], [3.012, 7.96, 21.378], [8.629, 6.518, 18.8], [8.177, 0.058, 20.257], [7.966, 3.99, 21.9], [1.261, 4.798, 17.838], [5.378, 8.152, 17.169], [2.673, 2.388, 21.42], [6.197, 4.054, 19.933], [-0.609, 8.075, 23.541], [6.4, 6.829, 25.133], [8.004, 5.174, 20.195], [6.401, 8.073, 23.543], [4.581, 5.274, 20.316], [3.414, 7.728, 17.668], [0.77, 9.754, 18.337], [2.738, 6.095, 20.701], [-0.69, 1.132, 19.612], [8.625, 4.303, 12.089], [1.787, 7.338, 18.219], [3.085, 4.499, 16.753], [4.772, 8.31, 15.117], [-0.067, 4.938, 16.285], [-0.767, 4.175, 20.045], [5.204, 1.241, 16.458], [6.826, 1.738, 16.634], [8.517, 8.725, 17.455], [1.125, 0.938, 18.866], [4.686, 9.238, 21.781], [0.255, 6.684, 20.189], [3.059, 9.006, 16.519], [9.042, 5.353, 14.873], [4.138, 5.779, 18.543], [-0.137, 6.713, 16.652], [3.606, 6.52, 16.162], [7.237, 5.653, 15.162], [9.398, 3.797, 17.073], [6.462, 7.109, 14.403], [1.183, 2.682, 19.86], [6.478, 1.138, 19.91], [6.583, 9.085, 19.749], [5.165, -0.06, 15.178]]}, "run_times": ["melt and quench of 2 cells with the learned potential PET-MAD, 64 runs (173 atoms): 2,756 to 6,761 s each on 4 vCPUs (AMD EPYC, Intel Xeon).", "r²SCAN relaxation, 127 runs (173 atoms): 136 to 1,190 s each on 16 vCPUs (AMD EPYC, Intel Xeon).", "HSE06 single point, 4 runs (173 atoms): 491 to 932 s each on 16 vCPUs (AMD EPYC, Intel Xeon)."]}